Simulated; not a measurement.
{"formula": "Zr6CN3", "space_group": "R3", "property": "surface energy and work function", "of": {"face": "(1 0 -1 0)", "terminations": ["Zr6CN3, with Zr6CN3 at 1.64 Å beneath it as cut", "Zr6CN3, with Zr6CN3 at 1.64 Å beneath it as cut"]}, "method": {"name": "r²SCAN on a slab", "program": "dft", "known_error": "In our r²SCAN tests, work functions were 0.2 eV too low on average and up to 0.7 (37 faces of 16 crystals), and five elements' mean surface energies within 21% of measurement; compounds' are untested."}, "notes": ["The surface stress is rough: in our test on one face of a metal, it went from 0.8 to 1.9 N/m with the mesh and the thickness.", "The slab's two sides end in the same planes, but their atoms may lie differently, so its energy and stress are their means, and any pair of numbers has one for each.", "The slab is bare and stoichiometric. A learned potential (PET-OMat) chose its cut and starting positions, from which r²SCAN relaxed it, with its middle held. A reconstruction may have been missed, and no other thickness was tried."], "structure": {"cell": {"a": 5.675, "c": 15.818}, "sites": [["Zr", "9b", 0.0003, 0.674, 0], ["Zr", "9b", 0.0043, 0.3251, 0.4993], ["C", "3a", 0, 0, 0.0893], ["N", "3a", 0, 0, 0.4106], ["N", "3a", 0, 0, 0.588], ["N", "3a", 0, 0, 0.911]], "relaxed_in": "r²SCAN", "starting_structure": "a calculated one from the Alexandria database", "slab": {"atoms": 70, "thickness_A": 11.5, "surface_cell": {"a": 5.68, "b": 15.82, "gamma": 90.0}}}, "values": {"mean_surface_energy_J_per_m2": 2.3, "work_function_eV": [3.28, 3.26], "mean_tensile_surface_stress_averaged_over_directions_N_per_m": 0.2, "outer_atoms_move_out_from_slab_middle_A": [{"Zr": {"least": -0.14, "greatest": 0.09}, "C": -0.03, "N": {"least": -0.31, "greatest": -0.1}}, {"Zr": {"least": -0.14, "greatest": 0.05}, "C": -0.34, "N": {"least": -0.3, "greatest": -0.07}}]}, "ground_state": {"method": "r²SCAN", "program": "dft", "energy_above_hull_meV_per_atom": 86, "magnetic_order": "none"}, "notes_on_the_results": {"notes": ["The cut breaks 40.1 Zr–Zr (3.17 to 3.36 Å), 13.4 Zr–N (2.27 to 2.33 Å) and 4.5 Zr–C (2.29 to 2.33 Å) bonds per nm², for the two new faces together."]}, "run_times": {"this_property": ["The learned potential PET-OMat, first guess at the structure, which DFT may not use (10 atoms): 7 s on 4 vCPUs (AMD EPYC).", "The learned potential PET-OMat, screening and relaxations of candidate slabs, 3 runs (at most 96 atoms): from 54 s (1 face) to 3.0 min (14 faces) on 16 vCPUs (AMD EPYC), summing to 5.2 min.", "r²SCAN relaxation in a fixed cell (30 atoms, 42 k-points, cell with vacuum, 7 steps): 94 s on 16 vCPUs (AMD EPYC).", "r²SCAN single point (30 atoms, 90 k-points, cell with vacuum): 1.8 min on 16 vCPUs (Intel Xeon).", "r²SCAN single point (10 atoms, 1,440 k-points): 4 s on one H100 GPU.", "r²SCAN relaxation in a fixed cell, 2 runs (cell with vacuum): 17 s (20 atoms, 49 k-points, 5 steps) and 3.1 min (70 atoms, 21 k-points, 6 steps) on 16 vCPUs (AMD EPYC).", "r²SCAN single point, 4 runs: from 14 s (20 atoms, 100 k-points, cell with vacuum) to 3.5 min (70 atoms, 40 k-points, cell with vacuum) on 16 vCPUs (AMD EPYC), summing to 5.2 min.", "Together these used 4.6 vCPU-hours and 4 s of an H100.", "These runs were for 3 cuts of its faces together."]}}